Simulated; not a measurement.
{"formula": "Cs3Mg2HgCl9", "space_group": "P-3m1", "property": "spin–orbit splittings at the band edges", "method": {"name": "r²SCAN with spin–orbit coupling", "program": "dft", "known_error": "In our tests on 11 semiconductors with no atom heavier than tellurium, r²SCAN's split-off energies were typically 5% under the measured ones (in Carrier and Wei, arXiv:cond-mat/0403409), while its gaps are usually too narrow, and its spin splittings have had only one test against measurement (Sakano et al., arXiv:1205.3005)."}, "notes": ["The bands, and so the gap, were made self-consistent with spin–orbit coupling, with no atom moved.", "The crystal has an inversion, which with time reversal keeps every level twofold, so no band's spins are split.", "The remaining notes are on the crystal's structure and ground state.", "The gap of a halide in r²SCAN+rVV10 is typically 25 to 35% too narrow, by our tests."], "values": {"r²SCAN_gap_without_the_coupling_eV": 2.65, "r²SCAN_gap_with_the_coupling_eV": 2.61, "valence_top_at": "A", "conduction_bottom_at": "Γ", "valence_spin_splitting_meV": 0, "valence_spin_splitting_coefficient_α_eV_Å": 0, "conduction_spin_splitting_meV": 0, "conduction_spin_splitting_coefficient_α_eV_Å": 0}, "structure": {"cell": {"a": 7.236, "c": 8.88}, "sites": [["Cs", "1a", 0, 0, 0], ["Cs", "2d", "1/3", "2/3", 0.3364], ["Mg", "2d", "1/3", "2/3", 0.8425], ["Hg", "1b", 0, 0, 0.5], ["Cl", "3e", 0.5, 0, 0], ["Cl", "6i", 0.1719, 0.8281, 0.6749]], "relaxed_in": "r²SCAN+rVV10", "starting_structure": "a calculated one from the Alexandria database"}, "ground_state": {"method": "r²SCAN+rVV10", "program": "dft", "energy_above_hull_meV_per_atom": 16, "magnetic_order": "none"}, "notes_on_the_results": {"notes": ["Without the coupling, neither edge is a threefold level that lies clear of the other bands, so no split-off energy is given."]}, "run_times": {"this_property": ["r²SCAN single point, 2 runs (15 atoms): 10 s (36 k-points) and 28 s (5×5×5 k-mesh) on 4 vCPUs (Intel Xeon).", "r²SCAN single point with band energies, 2 runs (15 atoms, 36 k-points): 21 s (bands at 12 k-points) and 29 s (bands at 25 k-points) on 4 vCPUs (Intel Xeon).", "r²SCAN+SOC single point with band energies (15 atoms, 36 k-points, with a search for the band edges over many further k-points): 7 s on 16 vCPUs (AMD EPYC).", "Together these used 7.7 vCPU-minutes."]}}